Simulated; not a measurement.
{"title": "PCl₂* → PCl* + Cl*, at the two atoms of one dimer (Si–PCl₂ and Si–Cl) on Si₀.₅Ge₀.₅(001)-2×1, strained to the lattice of Si (−2.0%)", "sort": "decomposition of an adsorbed fragment", "process": "epitaxy on Si₀.₅Ge₀.₅ from the vapour, or its doping, pretreatment or contamination", "equation": "PCl₂* → PCl* + Cl*", "surface": "Si₀.₅Ge₀.₅(001)-2×1, strained to the lattice of Si (−2.0%): rows of dimers, eight to a cell. It is clean but for the reacting site. The site is the two atoms of one dimer (Si and Si), of which the first bears PCl₂ and the second Cl. In the equation, * marks a group on the surface.", "series": [{"series": "decomposition of an adsorbed fragment, as the reaction changes (crystal: Si₀.₅Ge₀.₅; face: (001)-2×1; cover of the other sites: none; site: the two atoms of one dimer; other atom's group: Cl; strain: that of growth on Si)", "what_changes": "the reaction", "here": "PCl₂* → PCl* + Cl*, at the two atoms of one dimer (Si–PCl₂ and Si–Cl)"}, {"series": "decomposition of an adsorbed fragment, as the crystal changes (reaction: PCl₂* → PCl* + Cl*; face: (001)-2×1; cover of the other sites: none; other atom's group: Cl; strain: that of growth on Si; at the two atoms of one dimer (Si–PCl₂ and Si–Cl))", "what_changes": "the crystal", "here": "Si₀.₅Ge₀.₅"}], "method": {"slab": "The slab has 7 atomic layers, and was built, before its strain, at the weighted mean of the r²SCAN+rVV10 lattice constants of Si and Ge. Its atoms are in one fixed random arrangement, apart from the site's, and other arrangements would give other values. Its lowest two layers are held, as is the underside's ending of H. The top's reconstruction and cover were chosen, and weren't tested against others. For this record DFT relaxed all but the 64 held atoms of the slab's 148 (Ge₅₅Si₅₇PH₃₂Cl₃), in a periodic cell of 15.37 by 15.37 Å at 90° (2.36 nm²) that is 25 Å high.", "dft": "Plane-wave PAW DFT in our DFT code, with a cutoff of 510 eV (around which the plane waves fade out), the single k-point (0.25, 0.25), Gaussian smearing of 0.02 eV and a dipole correction. Structures were converged on r²SCAN+rVV10's own forces, to 0.03 eV/Å unless a doubt says otherwise, by our optimiser, in which a learned potential only chooses the next point. Each energy is then a single point with a search for lower electronic states, magnetic ones included. The values in HSE06-D3(BJ), rev-vdW-DF2 and RPBE are such single points on r²SCAN+rVV10's structures, and not those methods' own minima or saddles. RPBE has no dispersion term, so can put a state that dispersion binds, as it does a large adsorbed molecule, far too high.", "search": "Paths were searched with the potential PET-MAD (PET-MAD-S 1.6, learned from r²SCAN without spin), with D3(BJ) added. From 16 choices of reacting atoms it relaxed 284 poses with the bonds half made, tried to climb from 42 of them to saddles, and drove the bonds from 30 other starts, and found 19 paths, repeats included. The choices were of these sorts: the group's Cl moves to a surface Ge atom that is two bonds from its site, and its P atom bonds to a surface Si atom that is bonded to its site; the group's Cl moves to a surface Ge atom that is two bonds from its site, and its P atom bonds to a surface Si atom that is two bonds from its site; the group's Cl moves to a surface Ge atom that is two bonds from its site, and its P atom bonds to a surface Si atom that is three or more bonds from its site; the group's Cl moves to a surface Ge atom that is two bonds from its site, and its P atom bonds to a surface Ge atom that is three or more bonds from its site; the group's Cl moves to a surface Si atom that is two bonds from its site, and its P atom bonds to a surface Si atom that is bonded to its site; the group's Cl moves to a surface Si atom that is two bonds from its site, and its P atom bonds to a surface Ge atom that is two bonds from its site; the group's Cl moves to a surface Si atom that is two bonds from its site, and its P atom bonds to a surface Si atom that is three or more bonds from its site; the group's Cl moves to a surface Si atom that is two bonds from its site, and its P atom bonds to a surface Ge atom that is three or more bonds from its site; and 8 more. 4 of the lowest paths were then tried in DFT. The record gives one that runs downhill from the gas if there is one, and otherwise the lowest, preferring those without side reactions. Each saddle has a negative curvature in DFT, and was followed down on both sides. A lower path, or another reaction altogether, may exist.", "zero_point_terms": "They are harmonic, from the vibrations of 13 atoms at and around the reacting bonds, with all the others held. Each is for r²SCAN+rVV10's own states, and needn't suit a method whose value is between others.", "warnings": "The optimiser's points go through the program's interface for dynamics, which can warn of a trajectory's energy whenever the search jumps to an unrelated structure. A real change of electronic state at a given structure shows against its single point, and is then listed as a doubt."}, "known_errors": ["This sort of step missed our check against measurements. Against a barrier that we estimated from the measured lifetime of SiH₃ on Si(001) and an assumed prefactor, with zero-point terms added and the lowest of our mechanisms, r²SCAN+rVV10 was 0.34 eV too low (36% of its size). On the same structures the error was 0.34 eV (37%) in HSE06-D3(BJ), 0.53 eV (56%) in rev-vdW-DF2, 0.40 eV (43%) in RPBE.", "In 94 random steps of this kind, a second search with two to four times the tries found a path more than 0.1 eV lower, or one with no barrier, in 6, where barriers averaged 1.0 eV. Six slower ones hadn't ended, and neither search can find a mechanism that wasn't among its routes.", "On our structures, mostly of non-metals, VASP's single points repeated 133 of r²SCAN+rVV10's barriers to 0.008 eV on average (1% of their mean size), and 159 reaction energies to 0.012 eV (1%). A finer k-mesh moved such values by under 0.01 eV on average (under 1%), and by 0.17 eV at most.", "Energies are electronic ones, extrapolated to no smearing, with no zero-point, thermal or entropy terms and no spin–orbit coupling. They hold for this slab and coverage, and the slab's size wasn't varied for this case."], "doubts": ["Some of these results are doubtful; see the notes after them."], "reacting_bonds": {"site_and_mechanism": "the group's Cl moves to a surface Si atom that is two bonds from its site, and its P atom bonds to a surface Ge atom that is two bonds from its site", "bonds_to_form": ["Cl147–Si15", "P146–Ge7"], "bonds_to_break": ["P146–Cl147"]}, "outcome": "Three saddles were found on the path.", "values": [{"quantity": "barrier"}, {"quantity": "reverse barrier, with further reactions"}, {"quantity": "reaction energy, with further reactions", "definition": "The energy of the path's end less that of the surface before the step. It's negative where the step releases energy. The product is the minimum in which this path ends, relaxed again from a start with unpaired spins, and may not be the lowest. It isn't that of the equation as written, since other bonds have changed too (in the path's end, P146–Cl148 parted).", "eV": {"r²SCAN+rVV10": -1.6, "HSE06-D3(BJ)": -1.31, "rev-vdW-DF2": -0.81, "RPBE": -0.93}, "agreement": "The slab's 3 methods with dispersion agree on the sign, and span 0.79 eV, or 49% of r²SCAN+rVV10's value. RPBE, without dispersion, has the same sign as r²SCAN+rVV10.", "zero_point_term_to_add_eV": {"r²SCAN+rVV10": 0.02}}, {"quantity": "reaction energy to the lowest product found", "definition": "The same equation's energy, to the lowest product of a separate search over sites and conformers, which a learned potential proposed and DFT relaxed. No path to that product was calculated. This case's series take this value. Its route or site, before it relaxed: the group's Cl moves to a surface Si atom that is three or more bonds from its site, and its P atom bonds to a surface Si atom that is two bonds from its site. In it Si8 is bonded to Cl148, Ge24, Ge20 and Ge7; Si15 is bonded to Si27, P146, Si31 and Ge16; P146 is bonded to Cl147, Si15 and Si11; Cl148 is bonded to Si8. Its total moment in r²SCAN+rVV10 is 0.0 μB, unlike that of the path's end.", "eV": {"r²SCAN+rVV10": -0.92, "HSE06-D3(BJ)": -0.83, "rev-vdW-DF2": -0.78, "RPBE": -0.83}, "agreement": "The slab's 3 methods with dispersion agree on the sign, and span 0.14 eV, or 15% of r²SCAN+rVV10's value. RPBE, without dispersion, has the same sign as r²SCAN+rVV10."}], "notes": ["HSE06-D3(BJ)'s values are less sure, since the program warned of the surface before the step, saddle 1, intermediate 1, saddle 2, intermediate 2, saddle 3 and the path's end (dispersion reference change, gap may close).", "rev-vdW-DF2's values are less sure, since the program warned of the path's end (changed order).", "RPBE's values are less sure, since the program warned of the path's end (changed order)."], "states": {"about": "All of these are r²SCAN+rVV10's, unless a key names another method. An atom's number is its place in the cell, and a bonded neighbour is any atom within about 1.3 times the sum of the covalent radii, which at a saddle can be a mere contact. Energies count from the surface before the step, with any arriving gas far away. An imaginary wavenumber is from DFT's curvature along a direction that the optimiser's model gave, so its size is a lower limit. Bader's charges are left out where their basins were doubtful, and on a slab with covalent bonds between like atoms, where their signs can mislead. Löwdin's are on another scale, and are too positive by the electrons that their orbitals miss, as their mean shows. Atoms' moments are Hirshfeld's. A slab's gap and edges are those of the whole thin slab at its k-points, surface states and underside included, so they aren't the material's own. Those points omit Γ, so they can overstate even the slab's gap, and serve only to compare states. The dipole is the whole cell's, and is positive where its positive end is on top.", "in_order": [{"state": "the surface before the step", "is": "a minimum", "energy_eV": 0.0, "lengths_Å": {"Cl147–Si15": 3.25, "P146–Ge7": 4.47, "P146–Cl147": 2.08}, "bonded_neighbours_Å": {"Ge7": "Si8 2.43, Ge23 2.51, Ge19 2.51", "Si15": "Si31 2.32, Si27 2.33, Ge16 2.42", "P146": "Cl147 2.08, Cl148 2.09, Si11 2.30", "Cl147": "P146 2.08"}, "loewdin_charges_e": {"Ge7": -0.11, "Si15": 0.26, "P146": 0.47, "Cl147": -0.14, "mean of all atoms": 0.04}, "gap_eV": {"r²SCAN+rVV10": 0.82, "HSE06-D3(BJ)": 1.2}, "band_edges_from_the_vacuum_eV": {"r²SCAN+rVV10": {"highest_filled": -5.33, "lowest_empty": -4.51}, "HSE06-D3(BJ)": {"highest_filled": -5.49, "lowest_empty": -4.29}}, "dipole_e_Å": -0.32}, {"state": "the path's start", "is": "a minimum", "energy_eV": 0.0, "lengths_Å": {"Cl147–Si15": 3.24, "P146–Ge7": 4.47, "P146–Cl147": 2.08}}, {"state": "saddle 1", "is": "a saddle", "energy_eV": 0.07, "lengths_Å": {"Cl147–Si15": 2.25, "P146–Ge7": 4.84, "P146–Cl147": 2.46}, "angles_deg": {"P146–Cl147–Si15": 109, "Cl147–P146–Ge7": 157}, "imaginary_wavenumber_per_cm": 124, "bonded_neighbours_Å": {"Ge7": "Si8 2.43, Ge23 2.52, Ge19 2.53", "Si15": "Cl147 2.25, Si27 2.34, Si31 2.37, Ge16 2.47", "P146": "Cl148 2.05, Cl147 2.46, Si11 2.27", "Cl147": "Si15 2.25, P146 2.46"}, "loewdin_charges_e": {"Ge7": -0.11, "Si15": 0.29, "P146": 0.41, "Cl147": -0.09, "mean of all atoms": 0.04}, "gap_eV": {"r²SCAN+rVV10": 0.53, "HSE06-D3(BJ)": 0.88}, "dipole_e_Å": -0.2}, {"state": "intermediate 1", "is": "a minimum", "energy_eV": -0.3, "lengths_Å": {"Cl147–Si15": 2.09, "P146–Ge7": 4.38, "P146–Cl147": 3.72}, "bonded_neighbours_Å": {"Ge7": "Si8 2.42, Ge19 2.53, Ge23 2.53", "Si15": "Cl147 2.09, Si31 2.36, Si27 2.37, Ge16 2.49", "P146": "Cl148 2.07, Si11 2.25", "Cl147": "Si15 2.09"}, "loewdin_charges_e": {"Ge7": -0.09, "Si15": 0.37, "P146": 0.22, "Cl147": -0.24, "mean of all atoms": 0.04}, "moments_muB": {"cell": 0.0, "P146": -0.67, "Ge16": 0.11, "Cl148": -0.11, "Ge32": 0.11}, "gap_eV": {"r²SCAN+rVV10": 0.16, "HSE06-D3(BJ)": 0.37}, "dipole_e_Å": -0.49}, {"state": "saddle 2", "is": "a saddle", "energy_eV": -0.16, "lengths_Å": {"Cl147–Si15": 2.09, "P146–Ge7": 4.01, "P146–Cl147": 4.06}, "angles_deg": {"P146–Cl147–Si15": 91, "Cl147–P146–Ge7": 155}, "imaginary_wavenumber_per_cm": 62, "bonded_neighbours_Å": {"Ge7": "Si8 2.43, Ge23 2.51, Ge19 2.53", "Si15": "Cl147 2.09, Si31 2.36, Si27 2.38, Ge16 2.49", "P146": "Cl148 2.06, Si11 2.19", "Cl147": "Si15 2.09"}, "loewdin_charges_e": {"Ge7": -0.09, "Si15": 0.38, "P146": 0.22, "Cl147": -0.24, "mean of all atoms": 0.04}, "moments_muB": {"cell": 0.0, "P146": -0.53}, "gap_eV": {"r²SCAN+rVV10": 0.17, "HSE06-D3(BJ)": 0.33}, "dipole_e_Å": -0.49}, {"state": "intermediate 2", "is": "a minimum", "energy_eV": -0.37, "lengths_Å": {"Cl147–Si15": 2.09, "P146–Ge7": 3.33, "P146–Cl147": 4.82}, "bonded_neighbours_Å": {"Ge7": "Si8 2.42, Ge19 2.52, Ge23 2.52", "Si15": "Cl147 2.09, Si31 2.35, Si27 2.36, Ge16 2.50", "P146": "Cl148 2.10, Si11 2.21, Ge23 2.52", "Cl147": "Si15 2.09"}, "loewdin_charges_e": {"Ge7": -0.09, "Si15": 0.38, "P146": 0.25, "Cl147": -0.25, "mean of all atoms": 0.04}, "gap_eV": {"r²SCAN+rVV10": 0.75, "HSE06-D3(BJ)": 1.11}, "dipole_e_Å": -0.47, "other_bonds_since_the_reactants": "Ge23–P146 formed"}, {"state": "saddle 3", "is": "a saddle", "energy_eV": -0.16, "lengths_Å": {"Cl147–Si15": 2.09, "P146–Ge7": 3.02, "P146–Cl147": 5.14}, "angles_deg": {"P146–Cl147–Si15": 84, "Cl147–P146–Ge7": 147}, "imaginary_wavenumber_per_cm": 183, "bonded_neighbours_Å": {"Ge7": "Si8 2.42, Ge23 2.52, Ge19 2.54", "Si15": "Cl147 2.09, Si31 2.36, Si27 2.37, Ge16 2.50", "P146": "Si11 2.23, Cl148 2.36, Ge23 2.44", "Cl147": "Si15 2.09"}, "loewdin_charges_e": {"Ge7": -0.08, "Si15": 0.38, "P146": 0.19, "Cl147": -0.25, "mean of all atoms": 0.04}, "gap_eV": {"r²SCAN+rVV10": 0.6, "HSE06-D3(BJ)": 0.91}, "dipole_e_Å": -0.52, "other_bonds_since_the_reactants": "Si10–Cl148 and Ge23–P146 formed"}, {"state": "the path's end", "is": "a minimum", "energy_eV": -1.6, "lengths_Å": {"Cl147–Si15": 2.08, "P146–Ge7": 2.36, "P146–Cl147": 5.79}, "bonded_neighbours_Å": {"Ge7": "P146 2.36, Si8 2.40, Ge19 2.51, Ge23 2.55", "Si15": "Cl147 2.08, Si27 2.35, Si31 2.36, Ge16 2.45", "P146": "Si11 2.27, Ge7 2.36, Ge23 2.38", "Cl147": "Si15 2.08"}, "loewdin_charges_e": {"Ge7": 0.13, "Si15": 0.39, "P146": -0.02, "Cl147": -0.23, "mean of all atoms": 0.04}, "moments_muB": {"cell": 2.0, "Si3": 0.6, "Si9": -0.58, "Si8": 0.56, "Ge16": 0.54}, "gap_eV": {"r²SCAN+rVV10": 0.55, "HSE06-D3(BJ)": 0.83}, "dipole_e_Å": -0.46, "other_bonds_since_the_reactants": "Si10–Cl148 and Ge23–P146 formed, and P146–Cl148 parted"}]}, "structures": {"about": "Positions in Å of the reacting groups and the atoms that hold them, with the vacuum along +z. The slab is periodic in its plane, so two bonded atoms may be printed a cell apart. The minima and saddles are r²SCAN+rVV10's.", "the path's start": "Ge7 8.30 3.83 15.81; Si8 10.54 3.82 14.88; Si11 8.45 7.77 15.21; Si15 8.84 11.52 14.90; Ge16 11.13 11.59 15.69; Ge19 7.78 2.01 14.16; Ge23 7.82 5.69 14.19; Si27 7.83 9.64 13.96; Si31 7.81 13.42 14.05; P146 7.66 7.98 17.36; Cl147 8.00 10.01 17.64; Cl148 5.64 7.95 16.86", "saddle 1": "Ge7 8.30 3.82 15.82; Si8 10.54 3.82 14.88; Si11 8.46 7.82 15.20; Si15 8.69 11.43 15.14; Ge16 11.10 11.57 15.71; Ge19 7.79 1.99 14.15; Ge23 7.80 5.69 14.21; Si27 7.88 9.65 13.85; Si31 7.81 13.36 14.09; P146 7.65 8.40 17.24; Cl147 7.65 10.84 17.05; Cl148 5.65 8.12 16.85", "saddle 2": "Ge7 8.32 3.79 15.83; Si8 10.55 3.79 14.87; Si11 8.45 7.82 15.25; Si15 8.59 11.51 15.30; Ge16 11.04 11.58 15.75; Ge19 7.81 1.98 14.13; Ge23 7.83 5.62 14.17; Si27 7.83 9.69 13.98; Si31 7.85 13.35 14.01; P146 7.41 7.47 17.14; Cl147 7.54 11.53 17.11; Cl148 5.62 8.41 16.73", "the path's end": "Ge7 8.64 3.97 15.29; Si8 11.04 3.80 15.25; Si11 8.58 7.59 15.20; Si15 8.42 11.52 15.28; Ge16 10.87 11.59 15.29; Ge19 7.77 1.89 14.20; Ge23 7.75 5.80 13.76; Si27 7.81 9.57 14.12; Si31 7.85 13.46 14.07; P146 7.46 5.84 16.12; Cl147 7.61 11.53 17.19; Cl148 3.89 7.85 17.19"}, "notes_on_the_results": {"doubts": ["A further relaxation, which began with an unpaired electron on each lone dangling bond, lowered the path's end by 0.22 eV in r²SCAN+rVV10, and the values use that form. The way to it wasn't calculated, and any other state with two such bonds may be too high by about as much.", "The program warned of the lowest product in HSE06-D3(BJ) (dispersion reference change).", "By the path's end, Si10–Cl148 formed, and P146–Cl148 parted too. The equation doesn't show that, and the energies include it.", "A lower electronic state turned up at intermediate 1, and was relaxed there. The path itself was followed in a higher one.", "The total spin changes between saddle 3 and the path's end. The crossing between the spin states wasn't calculated, and may lie higher or slow the step.", "The barrier counts from intermediate 2, in which a bond has already changed, and which lies 0.37 eV below the surface from which the reaction energy counts.", "The single point of saddle 2, whose energy is the one used, lies 0.07 eV below the run that made its structure, so the two are probably in different electronic states."]}, "run_times": ["relaxations with the learned potential PET-MAD and D3(BJ) (148 atoms): 86 s on 8 vCPUs (Intel Xeon).", "r²SCAN+rVV10 relaxation in our DFT code, with the learned potential PET-MAD choosing the steps, 21 runs (148 to 151 atoms): 71 to 1,693 s each on 16 vCPUs (AMD EPYC, Intel Xeon).", "r²SCAN+rVV10 single point in our DFT code, with a search for lower electronic states, 31 runs (148 atoms): 218 to 922 s each on 16 vCPUs (AMD EPYC, AMD EPYC 9755, Intel Xeon, Intel Xeon 6975P-C).", "search for the step's paths with the learned potential PET-MAD and D3(BJ), 2 runs (148 atoms): 3,545 to 6,313 s each on 16 vCPUs (AMD EPYC).", "r²SCAN+rVV10 search for saddles and their ends in our DFT code, with the learned potential PET-MAD choosing the steps, 3 runs (148 atoms): 2,834 to 16,940 s each on 16 vCPUs (AMD EPYC, Intel Xeon).", "search for the lowest product with the learned potential PET-MAD and D3(BJ) (148 atoms): 364 s on 16 vCPUs (Intel Xeon).", "rev-vdW-DF2 single point in our DFT code, with a search for lower electronic states, 2 runs (148 atoms): 91 to 101 s each on 16 vCPUs (AMD EPYC).", "RPBE single point in our DFT code, with a search for lower electronic states, 2 runs (148 atoms): 81 to 94 s each on 16 vCPUs (AMD EPYC).", "HSE06-D3(BJ) single point in our DFT code, with a search for lower electronic states, 2 runs (148 atoms): 29 s each on one H100.", "r²SCAN+rVV10 force constants by finite differences in our DFT code, 9 runs (148 atoms): 1,199 to 8,704 s each on 16 vCPUs (AMD EPYC, Intel Xeon).", "rev-vdW-DF2 single points on 6 structures in our DFT code, with a search for lower electronic states (148 atoms): 1,335 s on 16 vCPUs (AMD EPYC).", "RPBE single points on 6 structures in our DFT code, with a search for lower electronic states (148 atoms): 1,851 s on 16 vCPUs (Intel Xeon).", "HSE06-D3(BJ) single points on 6 structures in our DFT code, with a search for lower electronic states (148 atoms): 225 s on one H100."]}